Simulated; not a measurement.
{"formula": "RbYbO2", "space_group": "R-3m", "property": "orbital make-up of the electronic states", "method": {"name": "r²SCAN, with Löwdin's projections of the states", "program": "our DFT code", "known_error": "In our tests on 61 crystals, our DFT code and VASP agreed within 0.05 eV on a centre and 1 point on a share nine times in ten, but another choice of orbitals often changes a share by 10 to 60% of itself, and typically moves a centre by 0.1 eV, or by 0.3 for an early metal's d and 0.7 for a metal's p."}, "notes": ["Our DFT code projects the states on free atoms' orbitals, made orthogonal by Löwdin's method, and our own script averages over energy, so counts and shares are approximate.", "A shell's centre is the mean energy of the middle 80% of its filled states, over all its element's atoms, and its marks are the means around their 10% and 90% points. Its count includes its share of the bonds, so a formally empty shell has one too.", "What a shell has below the lowest energy that is counted, as in the 2s bands of N, O and F, is left out, so its count can be short.", "Energies are from the valence-band top, and states are counted down to −12 eV, or −17 for Rb 4p. A shell may have gaps between its marks, so its centre is a mean and needn't be a level. Weight in a distant band can pull a mark far out, and the centre too.", "The shares of the highest filled and the lowest empty state are means over any states that are degenerate with them. Those within 0.3 eV can differ, since a flatter band nearby can outweigh that state.", "The rest of the states lies in shells that aren't named, such as most elements' outer s, or in no orbital, as between the atoms. Most metals' empty p shells aren't projected on, so their neighbours' counts and shares take in part of that weight.", "The d shell of Yb is wide enough to take in part of the neighbours' states, so its weight in the filled states can be too high.", "These states are calculated without spin–orbit coupling, which would split Rb 4p and Yb 4f.", "The remaining notes are on the crystal's structure and ground state.", "r²SCAN binds trivalent Yb too weakly, by about 0.6 eV for each Yb atom beyond its usual error, and divalent YbCl₂ by 0.4, in our tests against measurement. It also puts Yb's filled 4f levels too high, which narrows the gap of a compound of divalent Yb or closes it.", "Beside the open 4f shell of trivalent Ce, Eu or Yb, the gap in r²SCAN usually opens at the 4f levels, and was 4 to 8 times too narrow in our tests on five oxides.", "With spin–orbit coupling a gap in r²SCAN is usually too narrow, so it needn't be nearer the real one than the gap without.", "r²SCAN can choose the wrong magnetic order, or give one to a crystal that really has none."], "caution": "The crystal's structure or ground state is in some doubt; see the notes after the results.", "structure": {"cell": {"a": 3.426, "c": 19.375}, "sites": [["Rb", "3a", 0, 0, 0], ["Yb", "3b", 0, 0, 0.5], ["O", "6c", 0, 0, 0.2244]], "relaxed_in": "r²SCAN", "starting_structure": "a measured one from the Crystallography Open Database"}, "values": {"filled_shells": {"Rb 4p": {"electrons_per_atom": 5.9, "centre_eV": -11.1, "lower_mark_eV": -12.0, "upper_mark_eV": -10.6}, "Yb 5d": {"electrons_per_atom": 1.2, "centre_eV": -2.82, "lower_mark_eV": -4.6, "upper_mark_eV": -1.7}, "Yb 4f": {"electrons_per_atom": 13.1, "centre_eV": -1.52, "lower_mark_eV": -2.7, "upper_mark_eV": -0.5}, "O 2p": {"electrons_per_atom": 5.0, "centre_eV": -2.28, "lower_mark_eV": -3.4, "upper_mark_eV": -1.0}}, "shares_within_0.3_eV_of_the_valence_band_top_percent": {"Yb 4f": 67, "O 2p": 30, "Yb 5d": 1, "the rest": 2}, "shares_within_0.3_eV_of_the_conduction_band_bottom_percent": {"Yb 4f": 89, "O 2p": 10, "the rest": 1}, "shares_of_the_highest_filled_state_percent": {"Yb 4f": 56, "O 2p": 42, "the rest": 1}, "shares_of_the_lowest_empty_state_percent": {"Yb 4f": 94, "O 2p": 5, "the rest": 1}, "other_spins_edge_below_the_valence_band_top_eV": 0.48, "other_spins_edge_above_the_conduction_band_bottom_eV": 2.55, "top_and_bottom_have_opposite_spins": false}, "ground_state": {"method": "r²SCAN", "program": "our DFT code", "energy_above_hull_meV_per_atom": 0, "magnetic_order": "ferromagnetic", "kind_of_order_is_decided_in_this_method": false}, "notes_on_the_results": {"notes": ["The highest energy at which Rb 4p holds most of the states is −10.42 eV, and the next band begins 6.35 eV above that.", "The remaining notes are on the crystal's structure and ground state.", "The magnetic order is undecided, since the lowest states are too close to rank with confidence."]}, "run_times": {"this_property": ["Our DFT code, r²SCAN single point with density of states (4 atoms, 10×10×10 k-mesh, 19×19×19 k-mesh for the density of states, spin-polarised): 21 s on 16 vCPUs (AMD EPYC)."]}}